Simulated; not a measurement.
{"series": "on α-cristobalite SiO₂(101) with 4.9 single silanols per nm²: first a precursor of Si binds at O–H and loses H as H₂; and in this step NH₃ replaces the grafted group's H with NH₂, releasing H₂", "what_changes": "the rest of the precursor", "about": "These values are gathered from the members' own records, and the series may have further members that aren't given here. A pair of members is compared in the methods that have both. The methods disagree on it if two put it in opposite orders, each by more than any stated margin, and it's otherwise too close to tell if one is within that margin. Signs are counted likewise. A percentage is null where the mean size is within the margin. Agreement between methods doesn't show that they're right.", "quantities": [{"quantity": "the barrier from the lowest earlier minimum on the surface to the saddle, in eV", "methods_and_checks": ["Plane-wave PAW DFT on slabs in VASP 6.6.1, with no zero-point terms. A learned potential proposed the structures, r²SCAN+rVV10 converged them, and any other method is a single point on those. This sort of step missed our check against measurements. Against 4 measured apparent activation energies, of silanes with silica's OH and of water with Al–CH₃, with zero-point terms added, r²SCAN+rVV10 was off by 0.27 eV on average (31% of their mean size), and too low in 2. On the same structures the error was 0.26 eV (30%) in HSE06-D3(BJ), 0.28 eV (33%) in rev-vdW-DF2, 0.48 eV (56%) in RPBE. Of 5 differences over 0.3 eV between those cases, r²SCAN+rVV10 had the right sign in 3, and was off by 0.45 eV (55%) on average. One reference was measured in supercritical CO₂, and one is our slope through two measured rates. No barrier of a metal precursor, or on a nitride, was checked. As a rough test of energies, one molecule's ligand exchanges in r²SCAN+rVV10 released this share of a whole cycle's measured heat, which includes the film's condensation: 72% for Al₂O₃. These checks, and any counts of repeated searches, are from calculations in our DFT code, another code. On our DFT code's structures for 81 cases, VASP's barriers and energies differed from that code's by a mean 0.016 eV in r²SCAN+rVV10 (1.4% of their mean size), by 0.009 eV or less in HSE06-D3(BJ) and RPBE (under 1%), and by 0.031 eV in rev-vdW-DF2 (3%). In the 38 quickest of 64 cases that were repeated whole, r²SCAN+rVV10's values differed by a median 0.013 eV (1%). But three of those searches ended with another path or site, and had values up to fourfold, or 1.5 eV, apart. RPBE has no dispersion term, so can put a state that dispersion binds, as it does a large adsorbed molecule, far too high. The methods' agreement is therefore also counted without it. A value “on a cluster” is a hybrid's on the slab, corrected to the named method on a cluster that is cut from it, and so isn't independent of that hybrid's."], "members": [{"member": "SiH₂Me₂", "r²SCAN+rVV10": 1.42, "CCSD(T) on a cluster": 1.63, "HSE06-D3(BJ)": 1.45, "rev-vdW-DF2": 1.4, "RPBE": 1.56, "ωB97M-V on a cluster": 1.55}, {"member": "SiH₃Me", "note": "Its own record lists a doubt.", "r²SCAN+rVV10": 1.3, "CCSD(T) on a cluster": 1.57, "HSE06-D3(BJ)": 1.36, "rev-vdW-DF2": 1.3, "RPBE": 1.47, "ωB97M-V on a cluster": 1.49}], "agreement": {"margin": 0.03, "all methods but CCSD(T) on a cluster and RPBE and ωB97M-V on a cluster": {"on_each_member's_sign": {"agree": 2, "disagree": 0}, "on_each_pair's_order": {"agree": 1, "disagree": 0}}, "all methods": {"on_each_member's_sign": {"agree": 2, "disagree": 0}, "on_each_pair's_order": {"agree": 1, "disagree": 0}}, "HSE06-D3(BJ) against r²SCAN+rVV10": {"on_each_member's_sign": {"agree": 2, "disagree": 0}, "on_each_pair's_order": {"agree": 1, "disagree": 0}, "mean_difference": 0.045, "mean_absolute_difference_as_percent_of_the_mean_size": 3.3, "mean_absolute_difference_in_changes_between_members_as_percent_of_their_mean_size": 25.0}, "rev-vdW-DF2 against r²SCAN+rVV10": {"on_each_member's_sign": {"agree": 2, "disagree": 0}, "on_each_pair's_order": {"agree": 1, "disagree": 0}, "mean_difference": -0.01, "mean_absolute_difference_as_percent_of_the_mean_size": 0.7, "mean_absolute_difference_in_changes_between_members_as_percent_of_their_mean_size": 16.7}, "CCSD(T) on a cluster against r²SCAN+rVV10": {"on_each_member's_sign": {"agree": 2, "disagree": 0}, "on_each_pair's_order": {"agree": 1, "disagree": 0}, "mean_difference": 0.24, "mean_absolute_difference_as_percent_of_the_mean_size": 17.6, "mean_absolute_difference_in_changes_between_members_as_percent_of_their_mean_size": 50.0}, "RPBE against r²SCAN+rVV10": {"on_each_member's_sign": {"agree": 2, "disagree": 0}, "on_each_pair's_order": {"agree": 1, "disagree": 0}, "mean_difference": 0.155, "mean_absolute_difference_as_percent_of_the_mean_size": 11.4, "mean_absolute_difference_in_changes_between_members_as_percent_of_their_mean_size": 25.0}, "ωB97M-V on a cluster against r²SCAN+rVV10": {"on_each_member's_sign": {"agree": 2, "disagree": 0}, "on_each_pair's_order": {"agree": 1, "disagree": 0}, "mean_difference": 0.16, "mean_absolute_difference_as_percent_of_the_mean_size": 11.8, "mean_absolute_difference_in_changes_between_members_as_percent_of_their_mean_size": 50.0}}}, {"quantity": "the largest rise on the whole way from the reactants to the products, any desorption included, in eV", "methods_and_checks": ["Plane-wave PAW DFT on slabs in VASP 6.6.1, with no zero-point terms. A learned potential proposed the structures, r²SCAN+rVV10 converged them, and any other method is a single point on those. This sort of step missed our check against measurements. Against 4 measured apparent activation energies, of silanes with silica's OH and of water with Al–CH₃, with zero-point terms added, r²SCAN+rVV10 was off by 0.27 eV on average (31% of their mean size), and too low in 2. On the same structures the error was 0.26 eV (30%) in HSE06-D3(BJ), 0.28 eV (33%) in rev-vdW-DF2, 0.48 eV (56%) in RPBE. Of 5 differences over 0.3 eV between those cases, r²SCAN+rVV10 had the right sign in 3, and was off by 0.45 eV (55%) on average. One reference was measured in supercritical CO₂, and one is our slope through two measured rates. No barrier of a metal precursor, or on a nitride, was checked. As a rough test of energies, one molecule's ligand exchanges in r²SCAN+rVV10 released this share of a whole cycle's measured heat, which includes the film's condensation: 72% for Al₂O₃. These checks, and any counts of repeated searches, are from calculations in our DFT code, another code. On our DFT code's structures for 81 cases, VASP's barriers and energies differed from that code's by a mean 0.016 eV in r²SCAN+rVV10 (1.4% of their mean size), by 0.009 eV or less in HSE06-D3(BJ) and RPBE (under 1%), and by 0.031 eV in rev-vdW-DF2 (3%). In the 38 quickest of 64 cases that were repeated whole, r²SCAN+rVV10's values differed by a median 0.013 eV (1%). But three of those searches ended with another path or site, and had values up to fourfold, or 1.5 eV, apart. RPBE has no dispersion term, so can put a state that dispersion binds, as it does a large adsorbed molecule, far too high. The methods' agreement is therefore also counted without it. A value “on a cluster” is a hybrid's on the slab, corrected to the named method on a cluster that is cut from it, and so isn't independent of that hybrid's."], "members": [{"member": "SiH₂Me₂", "r²SCAN+rVV10": 1.42, "CCSD(T) on a cluster": 1.63, "HSE06-D3(BJ)": 1.45, "rev-vdW-DF2": 1.4, "RPBE": 1.56, "ωB97M-V on a cluster": 1.55}, {"member": "SiH₃Me", "note": "Its own record lists a doubt.", "r²SCAN+rVV10": 1.3, "CCSD(T) on a cluster": 1.57, "HSE06-D3(BJ)": 1.36, "rev-vdW-DF2": 1.3, "RPBE": 1.47, "ωB97M-V on a cluster": 1.49}], "agreement": {"margin": 0.03, "all methods but CCSD(T) on a cluster and RPBE and ωB97M-V on a cluster": {"on_each_member's_sign": {"agree": 2, "disagree": 0}, "on_each_pair's_order": {"agree": 1, "disagree": 0}}, "all methods": {"on_each_member's_sign": {"agree": 2, "disagree": 0}, "on_each_pair's_order": {"agree": 1, "disagree": 0}}, "HSE06-D3(BJ) against r²SCAN+rVV10": {"on_each_member's_sign": {"agree": 2, "disagree": 0}, "on_each_pair's_order": {"agree": 1, "disagree": 0}, "mean_difference": 0.045, "mean_absolute_difference_as_percent_of_the_mean_size": 3.3, "mean_absolute_difference_in_changes_between_members_as_percent_of_their_mean_size": 25.0}, "rev-vdW-DF2 against r²SCAN+rVV10": {"on_each_member's_sign": {"agree": 2, "disagree": 0}, "on_each_pair's_order": {"agree": 1, "disagree": 0}, "mean_difference": -0.01, "mean_absolute_difference_as_percent_of_the_mean_size": 0.7, "mean_absolute_difference_in_changes_between_members_as_percent_of_their_mean_size": 16.7}, "CCSD(T) on a cluster against r²SCAN+rVV10": {"on_each_member's_sign": {"agree": 2, "disagree": 0}, "on_each_pair's_order": {"agree": 1, "disagree": 0}, "mean_difference": 0.24, "mean_absolute_difference_as_percent_of_the_mean_size": 17.6, "mean_absolute_difference_in_changes_between_members_as_percent_of_their_mean_size": 50.0}, "RPBE against r²SCAN+rVV10": {"on_each_member's_sign": {"agree": 2, "disagree": 0}, "on_each_pair's_order": {"agree": 1, "disagree": 0}, "mean_difference": 0.155, "mean_absolute_difference_as_percent_of_the_mean_size": 11.4, "mean_absolute_difference_in_changes_between_members_as_percent_of_their_mean_size": 25.0}, "ωB97M-V on a cluster against r²SCAN+rVV10": {"on_each_member's_sign": {"agree": 2, "disagree": 0}, "on_each_pair's_order": {"agree": 1, "disagree": 0}, "mean_difference": 0.16, "mean_absolute_difference_as_percent_of_the_mean_size": 11.8, "mean_absolute_difference_in_changes_between_members_as_percent_of_their_mean_size": 50.0}}}, {"quantity": "the saddle's energy from the gas, in eV", "methods_and_checks": ["Plane-wave PAW DFT on slabs in VASP 6.6.1, with no zero-point terms. A learned potential proposed the structures, r²SCAN+rVV10 converged them, and any other method is a single point on those. This sort of step missed our check against measurements. Against 4 measured apparent activation energies, of silanes with silica's OH and of water with Al–CH₃, with zero-point terms added, r²SCAN+rVV10 was off by 0.27 eV on average (31% of their mean size), and too low in 2. On the same structures the error was 0.26 eV (30%) in HSE06-D3(BJ), 0.28 eV (33%) in rev-vdW-DF2, 0.48 eV (56%) in RPBE. Of 5 differences over 0.3 eV between those cases, r²SCAN+rVV10 had the right sign in 3, and was off by 0.45 eV (55%) on average. One reference was measured in supercritical CO₂, and one is our slope through two measured rates. No barrier of a metal precursor, or on a nitride, was checked. As a rough test of energies, one molecule's ligand exchanges in r²SCAN+rVV10 released this share of a whole cycle's measured heat, which includes the film's condensation: 72% for Al₂O₃. These checks, and any counts of repeated searches, are from calculations in our DFT code, another code. On our DFT code's structures for 81 cases, VASP's barriers and energies differed from that code's by a mean 0.016 eV in r²SCAN+rVV10 (1.4% of their mean size), by 0.009 eV or less in HSE06-D3(BJ) and RPBE (under 1%), and by 0.031 eV in rev-vdW-DF2 (3%). In the 38 quickest of 64 cases that were repeated whole, r²SCAN+rVV10's values differed by a median 0.013 eV (1%). But three of those searches ended with another path or site, and had values up to fourfold, or 1.5 eV, apart. RPBE has no dispersion term, so can put a state that dispersion binds, as it does a large adsorbed molecule, far too high. The methods' agreement is therefore also counted without it. A value “on a cluster” is a hybrid's on the slab, corrected to the named method on a cluster that is cut from it, and so isn't independent of that hybrid's."], "members": [{"member": "SiH₂Me₂", "r²SCAN+rVV10": 0.64, "CCSD(T) on a cluster": 0.97, "HSE06-D3(BJ)": 0.71, "rev-vdW-DF2": 0.66, "RPBE": 1.22, "ωB97M-V on a cluster": 0.88}, {"member": "SiH₃Me", "note": "Its own record lists a doubt.", "r²SCAN+rVV10": 0.53, "CCSD(T) on a cluster": 0.9, "HSE06-D3(BJ)": 0.61, "rev-vdW-DF2": 0.56, "RPBE": 1.09, "ωB97M-V on a cluster": 0.8}], "agreement": {"margin": 0.03, "all methods but CCSD(T) on a cluster and RPBE and ωB97M-V on a cluster": {"on_each_member's_sign": {"agree": 2, "disagree": 0}, "on_each_pair's_order": {"agree": 1, "disagree": 0}}, "all methods": {"on_each_member's_sign": {"agree": 2, "disagree": 0}, "on_each_pair's_order": {"agree": 1, "disagree": 0}}, "HSE06-D3(BJ) against r²SCAN+rVV10": {"on_each_member's_sign": {"agree": 2, "disagree": 0}, "on_each_pair's_order": {"agree": 1, "disagree": 0}, "mean_difference": 0.075, "mean_absolute_difference_as_percent_of_the_mean_size": 12.8, "mean_absolute_difference_in_changes_between_members_as_percent_of_their_mean_size": 9.1}, "rev-vdW-DF2 against r²SCAN+rVV10": {"on_each_member's_sign": {"agree": 2, "disagree": 0}, "on_each_pair's_order": {"agree": 1, "disagree": 0}, "mean_difference": 0.025, "mean_absolute_difference_as_percent_of_the_mean_size": 4.3, "mean_absolute_difference_in_changes_between_members_as_percent_of_their_mean_size": 9.1}, "CCSD(T) on a cluster against r²SCAN+rVV10": {"on_each_member's_sign": {"agree": 2, "disagree": 0}, "on_each_pair's_order": {"agree": 1, "disagree": 0}, "mean_difference": 0.35, "mean_absolute_difference_as_percent_of_the_mean_size": 59.8, "mean_absolute_difference_in_changes_between_members_as_percent_of_their_mean_size": 36.4}, "RPBE against r²SCAN+rVV10": {"on_each_member's_sign": {"agree": 2, "disagree": 0}, "on_each_pair's_order": {"agree": 1, "disagree": 0}, "mean_difference": 0.57, "mean_absolute_difference_as_percent_of_the_mean_size": 97.4, "mean_absolute_difference_in_changes_between_members_as_percent_of_their_mean_size": 18.2}, "ωB97M-V on a cluster against r²SCAN+rVV10": {"on_each_member's_sign": {"agree": 2, "disagree": 0}, "on_each_pair's_order": {"agree": 1, "disagree": 0}, "mean_difference": 0.255, "mean_absolute_difference_as_percent_of_the_mean_size": 43.6, "mean_absolute_difference_in_changes_between_members_as_percent_of_their_mean_size": 27.3}}}, {"quantity": "the adsorption energy, in eV", "methods_and_checks": ["Plane-wave PAW DFT on slabs in VASP 6.6.1, with no zero-point terms. A learned potential proposed the structures, r²SCAN+rVV10 converged them, and any other method is a single point on those. This sort of step missed our check against measurements. Against 4 measured apparent activation energies, of silanes with silica's OH and of water with Al–CH₃, with zero-point terms added, r²SCAN+rVV10 was off by 0.27 eV on average (31% of their mean size), and too low in 2. On the same structures the error was 0.26 eV (30%) in HSE06-D3(BJ), 0.28 eV (33%) in rev-vdW-DF2, 0.48 eV (56%) in RPBE. Of 5 differences over 0.3 eV between those cases, r²SCAN+rVV10 had the right sign in 3, and was off by 0.45 eV (55%) on average. One reference was measured in supercritical CO₂, and one is our slope through two measured rates. No barrier of a metal precursor, or on a nitride, was checked. As a rough test of energies, one molecule's ligand exchanges in r²SCAN+rVV10 released this share of a whole cycle's measured heat, which includes the film's condensation: 72% for Al₂O₃. These checks, and any counts of repeated searches, are from calculations in our DFT code, another code. On our DFT code's structures for 81 cases, VASP's barriers and energies differed from that code's by a mean 0.016 eV in r²SCAN+rVV10 (1.4% of their mean size), by 0.009 eV or less in HSE06-D3(BJ) and RPBE (under 1%), and by 0.031 eV in rev-vdW-DF2 (3%). In the 38 quickest of 64 cases that were repeated whole, r²SCAN+rVV10's values differed by a median 0.013 eV (1%). But three of those searches ended with another path or site, and had values up to fourfold, or 1.5 eV, apart. RPBE has no dispersion term, so can put a state that dispersion binds, as it does a large adsorbed molecule, far too high. The methods' agreement is therefore also counted without it. A value “on a cluster” is a hybrid's on the slab, corrected to the named method on a cluster that is cut from it, and so isn't independent of that hybrid's."], "members": [{"member": "SiH₂Me₂", "r²SCAN+rVV10": -0.77, "CCSD(T) on a cluster": -0.66, "HSE06-D3(BJ)": -0.74, "rev-vdW-DF2": -0.74, "RPBE": -0.34, "ωB97M-V on a cluster": -0.68}, {"member": "SiH₃Me", "note": "Its own record lists a doubt.", "r²SCAN+rVV10": -0.77, "CCSD(T) on a cluster": -0.67, "HSE06-D3(BJ)": -0.75, "rev-vdW-DF2": -0.75, "RPBE": -0.38, "ωB97M-V on a cluster": -0.69}], "agreement": {"margin": 0.03, "all methods but CCSD(T) on a cluster and RPBE and ωB97M-V on a cluster": {"on_each_member's_sign": {"agree": 2, "disagree": 0}, "on_each_pair's_order": {"agree": 0, "disagree": 0, "too_close_to_tell": 1}}, "all methods": {"on_each_member's_sign": {"agree": 2, "disagree": 0}, "on_each_pair's_order": {"agree": 0, "disagree": 0, "too_close_to_tell": 1}}, "HSE06-D3(BJ) against r²SCAN+rVV10": {"on_each_member's_sign": {"agree": 2, "disagree": 0}, "on_each_pair's_order": {"agree": 0, "disagree": 0, "too_close_to_tell": 1}, "mean_difference": 0.025, "mean_absolute_difference_as_percent_of_the_mean_size": 3.2, "mean_absolute_difference_in_changes_between_members_as_percent_of_their_mean_size": null}, "rev-vdW-DF2 against r²SCAN+rVV10": {"on_each_member's_sign": {"agree": 2, "disagree": 0}, "on_each_pair's_order": {"agree": 0, "disagree": 0, "too_close_to_tell": 1}, "mean_difference": 0.025, "mean_absolute_difference_as_percent_of_the_mean_size": 3.2, "mean_absolute_difference_in_changes_between_members_as_percent_of_their_mean_size": null}, "CCSD(T) on a cluster against r²SCAN+rVV10": {"on_each_member's_sign": {"agree": 2, "disagree": 0}, "on_each_pair's_order": {"agree": 0, "disagree": 0, "too_close_to_tell": 1}, "mean_difference": 0.105, "mean_absolute_difference_as_percent_of_the_mean_size": 13.6, "mean_absolute_difference_in_changes_between_members_as_percent_of_their_mean_size": null}, "RPBE against r²SCAN+rVV10": {"on_each_member's_sign": {"agree": 2, "disagree": 0}, "on_each_pair's_order": {"agree": 0, "disagree": 0, "too_close_to_tell": 1}, "mean_difference": 0.41, "mean_absolute_difference_as_percent_of_the_mean_size": 53.2, "mean_absolute_difference_in_changes_between_members_as_percent_of_their_mean_size": null}, "ωB97M-V on a cluster against r²SCAN+rVV10": {"on_each_member's_sign": {"agree": 2, "disagree": 0}, "on_each_pair's_order": {"agree": 0, "disagree": 0, "too_close_to_tell": 1}, "mean_difference": 0.085, "mean_absolute_difference_as_percent_of_the_mean_size": 11.0, "mean_absolute_difference_in_changes_between_members_as_percent_of_their_mean_size": null}}}, {"quantity": "the reaction energy, in eV", "methods_and_checks": ["Plane-wave PAW DFT on slabs in VASP 6.6.1, with no zero-point terms. A learned potential proposed the structures, r²SCAN+rVV10 converged them, and any other method is a single point on those. This sort of step missed our check against measurements. Against 4 measured apparent activation energies, of silanes with silica's OH and of water with Al–CH₃, with zero-point terms added, r²SCAN+rVV10 was off by 0.27 eV on average (31% of their mean size), and too low in 2. On the same structures the error was 0.26 eV (30%) in HSE06-D3(BJ), 0.28 eV (33%) in rev-vdW-DF2, 0.48 eV (56%) in RPBE. Of 5 differences over 0.3 eV between those cases, r²SCAN+rVV10 had the right sign in 3, and was off by 0.45 eV (55%) on average. One reference was measured in supercritical CO₂, and one is our slope through two measured rates. No barrier of a metal precursor, or on a nitride, was checked. As a rough test of energies, one molecule's ligand exchanges in r²SCAN+rVV10 released this share of a whole cycle's measured heat, which includes the film's condensation: 72% for Al₂O₃. These checks, and any counts of repeated searches, are from calculations in our DFT code, another code. On our DFT code's structures for 81 cases, VASP's barriers and energies differed from that code's by a mean 0.016 eV in r²SCAN+rVV10 (1.4% of their mean size), by 0.009 eV or less in HSE06-D3(BJ) and RPBE (under 1%), and by 0.031 eV in rev-vdW-DF2 (3%). In the 38 quickest of 64 cases that were repeated whole, r²SCAN+rVV10's values differed by a median 0.013 eV (1%). But three of those searches ended with another path or site, and had values up to fourfold, or 1.5 eV, apart. RPBE has no dispersion term, so can put a state that dispersion binds, as it does a large adsorbed molecule, far too high. The methods' agreement is therefore also counted without it. A value “on a cluster” is a hybrid's on the slab, corrected to the named method on a cluster that is cut from it, and so isn't independent of that hybrid's."], "members": [{"member": "SiH₂Me₂", "r²SCAN+rVV10": -0.94, "CCSD(T) on a cluster": -0.85, "HSE06-D3(BJ)": -0.84, "rev-vdW-DF2": -0.91, "RPBE": -0.61, "ωB97M-V on a cluster": -0.86}, {"member": "SiH₃Me", "note": "Its own record lists a doubt.", "r²SCAN+rVV10": -0.96, "CCSD(T) on a cluster": -0.84, "HSE06-D3(BJ)": -0.84, "rev-vdW-DF2": -0.91, "RPBE": -0.6, "ωB97M-V on a cluster": -0.86}], "agreement": {"margin": 0.03, "all methods but CCSD(T) on a cluster and RPBE and ωB97M-V on a cluster": {"on_each_member's_sign": {"agree": 2, "disagree": 0}, "on_each_pair's_order": {"agree": 0, "disagree": 0, "too_close_to_tell": 1}}, "all methods": {"on_each_member's_sign": {"agree": 2, "disagree": 0}, "on_each_pair's_order": {"agree": 0, "disagree": 0, "too_close_to_tell": 1}}, "HSE06-D3(BJ) against r²SCAN+rVV10": {"on_each_member's_sign": {"agree": 2, "disagree": 0}, "on_each_pair's_order": {"agree": 0, "disagree": 0, "too_close_to_tell": 1}, "mean_difference": 0.11, "mean_absolute_difference_as_percent_of_the_mean_size": 11.6, "mean_absolute_difference_in_changes_between_members_as_percent_of_their_mean_size": null}, "rev-vdW-DF2 against r²SCAN+rVV10": {"on_each_member's_sign": {"agree": 2, "disagree": 0}, "on_each_pair's_order": {"agree": 0, "disagree": 0, "too_close_to_tell": 1}, "mean_difference": 0.04, "mean_absolute_difference_as_percent_of_the_mean_size": 4.2, "mean_absolute_difference_in_changes_between_members_as_percent_of_their_mean_size": null}, "CCSD(T) on a cluster against r²SCAN+rVV10": {"on_each_member's_sign": {"agree": 2, "disagree": 0}, "on_each_pair's_order": {"agree": 0, "disagree": 0, "too_close_to_tell": 1}, "mean_difference": 0.105, "mean_absolute_difference_as_percent_of_the_mean_size": 11.1, "mean_absolute_difference_in_changes_between_members_as_percent_of_their_mean_size": null}, "RPBE against r²SCAN+rVV10": {"on_each_member's_sign": {"agree": 2, "disagree": 0}, "on_each_pair's_order": {"agree": 0, "disagree": 0, "too_close_to_tell": 1}, "mean_difference": 0.345, "mean_absolute_difference_as_percent_of_the_mean_size": 36.3, "mean_absolute_difference_in_changes_between_members_as_percent_of_their_mean_size": null}, "ωB97M-V on a cluster against r²SCAN+rVV10": {"on_each_member's_sign": {"agree": 2, "disagree": 0}, "on_each_pair's_order": {"agree": 0, "disagree": 0, "too_close_to_tell": 1}, "mean_difference": 0.09, "mean_absolute_difference_as_percent_of_the_mean_size": 9.5, "mean_absolute_difference_in_changes_between_members_as_percent_of_their_mean_size": null}}}]}